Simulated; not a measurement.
{"formula": "Sc3Mo2Si3", "space_group": "P6_3/mcm", "property": "Bader charges", "method": {"name": "r²SCAN, with Bader's analysis of the density", "program": "our DFT code", "known_error": "In our tests on over 100 crystals, our DFT code's and VASP's mean charges of an element differed by 0.01 e in the median, and by about 0.3 e at most, in perchlorates, where our DFT code's match a calculation with all the electrons."}, "notes": ["A Bader charge is not an oxidation state: in a salt it's usually smaller, and in an alloy it also counts how the atoms share the space.", "Our own script averages the atoms' charges, and gives any maximum of the density on a bond between two like atoms of a non-metal or metalloid to those atoms.", "Electrons between the atoms, as in an electride, count as an atom's unless the density has a maximum there."], "structure": {"cell": {"a": 7.688, "c": 5.258}, "sites": [["Sc", "6g", 0.2495, 0, 0.25], ["Mo", "4d", "1/3", "2/3", 0], ["Si", "6g", 0.6008, 0, 0.25]], "relaxed_in": "r²SCAN", "starting_structure": "a calculated one from the Alexandria database"}, "values": {"mean_charges_e": {"Sc": 1.39, "Mo": 0.13, "Si": -1.41}, "mean_basin_volumes_Å3": {"Sc": 11.9, "Mo": 16.7, "Si": 21.3}, "electrons_outside_the_atoms_per_formula_unit": 0.18}, "ground_state": {"method": "r²SCAN", "program": "our DFT code", "energy_above_hull_meV_per_atom": 21, "magnetic_order": "none"}, "notes_on_the_results": {"notes": ["The density has maxima away from the nuclei, whose 0.18 electrons per formula unit belong to no atom."]}, "run_times": {"this_property": ["Our DFT code, r²SCAN single point with Bader charges (16 atoms, 490 k-points): 40 s on 4 vCPUs (AMD EPYC)."]}}